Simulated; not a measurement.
{"formula": "SrPdGa4", "space_group": "Cmcm", "property": "relaxed structure and formation energy", "method": {"name": "r²SCAN", "program": "dft", "known_error": "On alloys and other crystals with few anions or none in our tests, it missed measured formation enthalpies by 0.05 eV per atom and volumes by 1.5% on average. Its competing phases and elements may have used any of our builds. Put on one zero, their energies agreed within 0.13 meV per atom in nine of ten, but about one magnetic run in fifty ended in another state."}, "notes": ["A learned potential took the relaxation's first steps, and DFT finished it. No distortion of lower symmetry was looked for, except any that an order of spins or orbitals brings, so the crystal may be unstable against one.", "The hull is built from a list of measured and predicted phases of these elements, in the same method. Most of those were relaxed by a learned potential and then loosely by DFT, which in a few left the potential's cell as it was.", "In our tests the cohesive energies of 22 transition metals missed by 0.4 eV per atom on average, and a compound carries its elements' errors in proportion.", "The states at the Fermi level are averaged over about 0.1 eV.", "A label such as Ga1 counts that element's sites, in the structure's order.", "The formation energy is relative to fcc Sr (ferromagnetic in r²SCAN, unlike the real metal; the moments lower that metal by about 8 meV per Sr atom), fcc Pd (ferromagnetic in r²SCAN, unlike the real metal; the moments lower that metal by about 10 meV per Pd atom) and α-Ga.", "Our list of phases has no other structure of this formula, so none was compared."], "values": {"formation_energy_eV_per_atom": -0.493, "energy_above_hull_meV_per_atom": 90, "cohesive_energy_eV_per_atom": 3.37, "band_gap_eV": 0.0, "states_at_fermi_level_per_eV_per_atom": 0.33, "unenhanced_sommerfeld_coefficient_mJ_per_K2_per_mol_of_atoms": 0.77, "density_g_per_cm3": 6.67, "volume_Å3_per_atom": 19.61, "magnetic_order": "none", "dimensions_of_bonding": 3, "is_polar": false, "nearest_neighbours_Å": {"Pd–Ga": 2.46, "Ga–Ga": 2.63, "Sr–Ga": 3.03}, "neighbours": {"Sr": "13 Ga at 3.03 to 3.49 Å and 2 Pd at 3.33 Å", "Pd": "7 Ga (1 at 2.46, 2 at 2.58 and 4 at 2.61 Å) and 2 Sr at 3.33 Å", "Ga1": "6 Ga (2 at 2.95 and 4 at 2.96 Å) and 4 Sr at 3.37 Å", "Ga2": "1 Pd at 2.46 Å, 8 Ga (4 at 2.96 and 4 at 3.14 Å) and 3 Sr (1 at 3.03 and 2 at 3.49 Å) [distorted cuboctahedron]", "Ga3": "3 Pd (1 at 2.58 and 2 at 2.61 Å), 6 Ga (1 at 2.63 and 5 at 2.95 to 3.16 Å) and 3 Sr (2 at 3.15 and 1 at 3.41 Å)"}, "lowest_mixture_of_other_formulas": [{"formula": "SrGa4", "space_group": "I4/mmm", "share_of_atoms": 0.417, "formation_energy_eV_per_atom": -0.479, "structure_is_from": "the Materials Project"}, {"formula": "SrPdGa3", "space_group": "Cmcm", "share_of_atoms": 0.417, "formation_energy_eV_per_atom": -0.659, "structure_is_from": "the Materials Project"}, {"formula": "PdGa", "space_group": "P2_13", "share_of_atoms": 0.167, "formation_energy_eV_per_atom": -0.656, "structure_is_from": "the Materials Project"}], "energy_above_that_mixture_meV_per_atom": 90}, "structure": {"cell": {"a": 4.343, "b": 16.033, "c": 6.76}, "sites": [["Sr", "4c", 0, 0.3785, 0.25], ["Pd", "4c", 0, 0.7212, 0.25], ["Ga", "4a", 0, 0, 0], ["Ga", "4c", 0, 0.5676, 0.25], ["Ga", "8f", 0, 0.1824, 0.0554]], "relaxed_in": "r²SCAN", "before_relaxation": {"source": "a calculated one from the Alexandria database", "space_group": "Cmcm", "cell": {"a": 4.408, "b": 16.209, "c": 6.774}, "sites": [["Sr", "4c", 0, 0.3784, 0.25], ["Pd", "4c", 0, 0.7213, 0.25], ["Ga", "4a", 0, 0, 0], ["Ga", "4c", 0, 0.567, 0.25], ["Ga", "8f", 0, 0.1814, 0.053]]}}, "notes_on_the_results": {"notes": ["The relaxed crystal is itself among the listed phases, one built by analogy with a form of SrPdIn₄.", "No moments survive from a start with parallel spins."]}, "run_times": {"relaxation_and_ground_state": ["The learned potential PET-MAD, first guess at the structure, which DFT may not use (12 atoms): 12 s on 4 vCPUs (AMD EPYC).", "r²SCAN single point, 4 runs (12 atoms): from 12 s (160 k-points, light settings) to 24 s (360 k-points) on 4 vCPUs (AMD EPYC), summing to 70 s.", "r²SCAN relaxation (12 atoms, 162 k-points, 5 steps): 11 s on 16 vCPUs (AMD EPYC).", "r²SCAN single point with band energies (12 atoms, 200 k-points, bands at 190 k-points): 20 s on 16 vCPUs (AMD EPYC).", "Together these used 14 vCPU-minutes."]}}